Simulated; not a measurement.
{"formula": "BaIr2Si2", "space_group": "P2_1/c", "property": "dilute substitutional solute", "of": {"solute": "B", "on_the_site_of": "Si"}, "method": {"name": "r²SCAN supercell, relaxed in a fixed cell and corrected for its strain", "program": "dft", "known_error": "In pure non-magnetic metals, plain r²SCAN missed 22 measured heats of solution by 0.13 eV on average and up to 0.5, 32 changes of volume by 0.6 Å³ and up to 3.8, with transition metals' the worst, and 18 bindings with a vacancy by 0.07 eV and up to 0.2, and all three heats at saturation were 0.3 to 0.7 eV too high; no compound was checked."}, "notes": ["One atom of B took the place of one of Si in a supercell of 60 atoms that repeats every 10.2 Å, and the atoms were relaxed in the fixed cell. Each of two unlike sites was calculated.", "An element's sites are numbered in the order in which the structure lists them.", "The values leave out spin–orbit coupling."], "caution": "Some of these results are doubtful; see the notes after them.", "structure": {"cell": {"a": 7.922, "b": 6.726, "c": 7.725, "beta": 91.83}, "sites": [["Ba", "4e", 0.2345, 0.1175, 0.497], ["Ir", "4e", 0.1377, 0.6671, 0.6705], ["Ir", "4e", 0.3788, 0.6046, 0.3858], ["Si", "4e", 0.0736, 0.5801, 0.3718], ["Si", "4e", 0.4366, 0.6489, 0.6864]], "relaxed_in": "r²SCAN", "starting_structure": "a calculated one from the Materials Project"}, "values": {"replaces": "Si", "site": ["Si", "4e", 0.4366, 0.6489, 0.6864], "heat_of_solution_from_its_element_eV": -0.66, "chemical_potential_of_the_replaced_atom_for_that_heat_from_its_element_eV": -1.85, "heat_of_solution_at_saturation_eV": 0.31, "change_of_volume_Å3_per_solute_atom": -9.6}, "ground_state": {"method": "r²SCAN", "program": "dft", "energy_above_hull_meV_per_atom": 0, "magnetic_order": "none"}, "notes_on_the_results": {"notes": ["Its heat of solution on Si2 is −0.66 eV, counted from α-rhombohedral B (space group R-3m), so dissolving it gives off heat. That is for the growth of the host that favours the solute most, with a chemical potential, counted from the element at 0 K, of −1.85 eV for Si, in equilibrium with solid BaIr₂ (structure by analogy). The heat would be −0.09 eV on Si1. At saturation the heat on Si2 is 0.31 eV, with chemical potentials, counted from the elements at 0 K, of −0.31 eV for B and −1.20 eV for Si, in equilibrium with solid BaIr₂B₂ from the Materials Project. The higher the heat at saturation, the less dissolves there. The other elements' sites weren't calculated, and may be cheaper.", "With the B on Si2, relaxing moves the nearest atoms: 4 Ir by 0.14 Å inwards on average. The B ends 0.11 Å off the site, and as nearest neighbours has 4 Ir at 2.18 Å. By the cell's stress and the host's bulk modulus, each atom of B would shrink the crystal by 9.6 Å³, or 46% of a mean atom's volume. For the fixed cell's strain, 0.02 eV has been taken off its energy there. This state has no moments, and no run started with one on the solute.", "On Si1 the B would change the volume by −9.6 Å³, and has 4 Ir at 2.22 to 2.29 Å and 1 Si at 2.45 Å.", "No site between the atoms was calculated, and B usually prefers one in a metal. Each cell was relaxed again after the B had been pushed 0.3 Å off its place, so that no symmetry could hold it. That gained no more than 0.02 eV. A lower form may still have been missed. Zero-point motion and the entropy of vibrations are left out."]}, "run_times": {"this_property": ["Choice of a supercell: 2 s on 16 vCPUs (Intel Xeon).", "r²SCAN single point, 7 runs: from 54 s (20 atoms, 432 k-points) to 5.8 min (60 atoms, 144 k-points) on 16 vCPUs (AMD EPYC), summing to 16 min.", "r²SCAN relaxation in a fixed cell, 6 runs (60 atoms, 18 k-points): from 62 s (6 steps) to 78 s (5 steps) on 16 vCPUs (AMD EPYC), summing to 7.0 min.", "Together these used 6.1 vCPU-hours.", "Its runs, timed or not, include those on the perfect crystal, but not any shared ones behind its elements' energies and its competing phases."]}}